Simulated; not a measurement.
{"series": "Loss of OH from B(OH)ₙ as a radical, in the gas", "what_changes": "the number of ligands, n", "about": "These values are gathered from the members' own records, and the series may have further members that aren't given here. A pair of members is compared in the methods that have both. The methods disagree on it if two put it in opposite orders, each by more than any stated margin, and it's otherwise too close to tell if one is within that margin. Signs are counted likewise. A percentage is null where the mean size is within the margin. Agreement between methods doesn't show that they're right.", "quantities": [{"quantity": "the reaction's enthalpy at 298 K, in kJ/mol", "methods_and_checks": ["Single points, in Gaussian bases, on PBE0-D3(BJ) structures, with shared vibrational and spin–orbit terms. CCSD(T) is in a triple-zeta basis, with MP2's correction to quadruple zeta. A member may never have been made. The check that follows covers only the members that are marked as within it. On 36 measured main-group bond enthalpies (nearly all to H, halogens or alkyls, and none of them to Ga or In), ωB97M-V is off by a mean of 10 kJ/mol (3.1%), and passes the marks that were set beforehand."], "members": [{"member": "B(OH)3", "ωB97M-V": 617.7, "PBE0-D3(BJ)": 596.8, "r²SCAN-D4": 589.1, "ωB97M(2)": 615.5, "CCSD(T)": 613.5}, {"member": "B(OH)2", "ωB97M-V": 399.6, "PBE0-D3(BJ)": 430.1, "r²SCAN-D4": 439.2, "ωB97M(2)": 410.9, "CCSD(T)": 401.9}, {"member": "B(OH)", "ωB97M-V": 666.2, "PBE0-D3(BJ)": 649.1, "r²SCAN-D4": 646.0, "ωB97M(2)": 661.5, "CCSD(T)": 644.1}], "agreement": {"margin": 4.0, "all methods": {"on_each_member's_sign": {"agree": 3, "disagree": 0}, "on_each_pair's_order": {"agree": 3, "disagree": 0}}, "PBE0-D3(BJ) against ωB97M-V": {"on_each_member's_sign": {"agree": 3, "disagree": 0}, "on_each_pair's_order": {"agree": 3, "disagree": 0}, "mean_difference": -2.5, "mean_absolute_difference_as_percent_of_the_mean_size": 4.1, "mean_absolute_difference_in_changes_between_members_as_percent_of_their_mean_size": 19.3}, "r²SCAN-D4 against ωB97M-V": {"on_each_member's_sign": {"agree": 3, "disagree": 0}, "on_each_pair's_order": {"agree": 3, "disagree": 0}, "mean_difference": -3.07, "mean_absolute_difference_as_percent_of_the_mean_size": 5.3, "mean_absolute_difference_in_changes_between_members_as_percent_of_their_mean_size": 25.6}, "ωB97M(2) against ωB97M-V": {"on_each_member's_sign": {"agree": 3, "disagree": 0}, "on_each_pair's_order": {"agree": 3, "disagree": 0}, "mean_difference": 1.47, "mean_absolute_difference_as_percent_of_the_mean_size": 1.1, "mean_absolute_difference_in_changes_between_members_as_percent_of_their_mean_size": 6.0}, "CCSD(T) against ωB97M-V": {"on_each_member's_sign": {"agree": 3, "disagree": 0}, "on_each_pair's_order": {"agree": 3, "disagree": 0}, "mean_difference": -8.0, "mean_absolute_difference_as_percent_of_the_mean_size": 1.7, "mean_absolute_difference_in_changes_between_members_as_percent_of_their_mean_size": 9.2}}}, {"quantity": "the length of the bond that breaks, in Å", "methods_and_checks": ["Relaxed in PBE0-D3(BJ), in the DFT code. On 33 measured gas-phase bond lengths, PBE0-D3(BJ) is off by a mean of 0.009 Å (0.5%), and passes the marks that were set beforehand."], "members": [{"member": "B(OH)3", "PBE0-D3(BJ)": 1.366}, {"member": "B(OH)2", "PBE0-D3(BJ)": 1.348}, {"member": "B(OH)", "PBE0-D3(BJ)": 1.296}]}]}